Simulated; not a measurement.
{"formula": "Zr2ZnB2", "space_group": "Cmmm", "property": "plasma frequency and Fermi velocity", "method": {"name": "r²SCAN", "program": "The DFT code and BoltzTraP2 26.3.1", "known_error": "In our tests on 28 metals, its plasma frequencies missed the measured ones by 13% in the median and were mostly too high, most of all in the magnets Fe and FeSn, at 1.7 and 2.6 times the measured."}, "notes": ["BoltzTraP2 interpolated the bands from 484 irreducible k-points. The sums over the Fermi surface are at 300 K, without spin–orbit coupling. The plasma frequency is Drude's, unscreened. All electrons are taken to have one mean free path λ, which isn't calculated. Correlations that make electrons heavier are left out."], "values": {"plasma_frequency_eV": 3.61, "rms_fermi_velocity_1e5_m_per_s": 5.78, "resistivity_times_mean_free_path_1e-16_ohm_m2": 22.7, "lowest_plasma_frequency_eV": 3.28, "highest_plasma_frequency_eV": 3.87, "resistivity_times_mean_free_path_along_best_axis_1e-16_ohm_m2": 20.7, "resistivity_times_mean_free_path_along_worst_axis_1e-16_ohm_m2": 26.4}, "structure": {"cell": {"a": 3.172, "b": 12.335, "c": 3.468}, "sites": [["Zr", "4i", 0, 0.1383, 0], ["Zn", "2c", 0.5, 0, 0.5], ["B", "4j", 0, 0.2823, 0.5]], "relaxed_in": "r²SCAN", "starting_structure": "a calculated one from the Open Quantum Materials Database"}, "ground_state": {"method": "r²SCAN", "program": "dft", "energy_above_hull_meV_per_atom": 6, "magnetic_order": "none"}, "notes_on_the_results": {"notes": ["The plasma frequency is 3.87 eV along a, 3.64 along c and 3.28 along b, with a root mean square of 3.61. On their own k-mesh, these sums have 0.20 states per eV and atom at the Fermi level.", "The resistivity times λ is 20.7 × 10⁻¹⁶ Ω m² along c, 21.7 along a and 26.4 along b, with a harmonic mean of 22.7."]}, "run_times": {"this_property": ["r²SCAN single point with band energies, 3 runs (5 atoms, 672 k-points): from 9 s (bands at 320 k-points) to 14 s (bands at 484 k-points) on 4 vCPUs (AMD EPYC), summing to 34 s.", "BoltzTraP2, band interpolation and Boltzmann transport, 2 runs (5 atoms, 3 bands): 5 s (192 irreducible k-points) and 7 s (484 irreducible k-points) on 4 vCPUs (AMD EPYC).", "Together these used 3.1 vCPU-minutes."]}}